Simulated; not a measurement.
{"formula": "PtS2", "space_group": "Pbca", "property": "one free layer's structure and bands, and the energy to peel it off the crystal", "method": {"name": "r²SCAN+rVV10, with HSE06 for the gap that is marked so", "program": "dft", "known_error": "In our tests its exfoliation energies lay within the wide scatter of measurements for three crystals and 35% under the one measurement for a fourth, the gaps of 11 monolayers were on average a fifth narrower than tunnelling spectra give on a substrate (which itself narrows them), and the ionisation energies of three dichalcogenides were within 0.15 eV of the usual values on a substrate, so that with the narrow gaps their affinities came out 0.4 to 0.6 eV too large, while wide-gap BN's ionisation energy was 1.5 eV too small. Those tests were all without HSE06."}, "notes": ["X lies along the layer's a, and Y along its b.", "The layer's other figures leave out spin–orbit coupling.", "The layer was relaxed with about 14 Å of vacuum between its images, keeping its symmetry, and wasn't tested for distortions or unstable vibrations. Its cell is converged to about 0.3% by its stress, with any steps made between relaxations in fixed cells.", "The space group and the ground state are the bulk crystal's, as are the sizes of the errors in the later notes, though their warnings about the method hold for the layer too.", "The remaining notes are on the crystal's structure and ground state.", "The gap in r²SCAN+rVV10 is typically 20 to 30% too narrow, by our tests."], "caution": "Some of these results are doubtful; see the notes after them.", "values": {"exfoliation_energy_meV_per_Å2": 23.5, "exfoliation_energy_meV_per_atom": 118, "layer_band_gap_eV": 2.21, "layer_gap_is_direct": null, "layer_least_direct_gap_eV": 2.22, "layer_least_direct_gap_at": "a point 0.9 of the way from Γ to X", "layer_band_gap_hse06_eV": 3.03, "layer_band_gap_with_spin_orbit_eV": 2.16, "layer_ionisation_energy_eV": 5.89, "layer_electron_affinity_eV": 3.68, "layer_magnetic_order": "none", "layer_thickness_between_outermost_nuclei_Å": 1.3, "layer_strain_when_freed_percent": {"least": -0.5, "greatest": -0.3}, "layer_spacing_in_the_crystal_Å": 3.99, "shortest_contact_between_layers_Å": 3.47}, "structure": {"free_layer": {"layer_group_in_its_standard_setting": "p2_1/b11", "cell": {"a": 5.407, "b": 5.505, "gamma": 90.0}, "columns": ["element", "x", "y", "height_Å"], "atoms": [["Pt", 0.0, 0.0, 0.0], ["Pt", 0.5, 0.5, 0.0], ["S", 0.106, 0.3871, -0.648], ["S", 0.394, 0.8871, -0.648], ["S", 0.606, 0.1129, 0.648], ["S", 0.894, 0.6129, 0.648]], "relaxed_in": "r²SCAN+rVV10"}, "bulk_crystal": {"cell": {"a": 5.435, "b": 5.52, "c": 7.985}, "sites": [["Pt", "4a", 0, 0, 0], ["S", "8c", 0.1072, 0.113, 0.4206]], "relaxed_in": "r²SCAN+rVV10", "starting_structure": "a calculated one from the Alexandria database"}}, "ground_state": {"method": "r²SCAN+rVV10", "program": "dft", "energy_above_hull_meV_per_atom": 76, "magnetic_order": "none"}, "notes_on_the_results": {"notes": ["The layer's gap comes out indirect, with its valence top at a point 0.8 of the way from Γ to X and its conduction bottom at a point 0.9 of the way from Γ to X, but by under 0.1 eV, too little for the method to settle.", "In HSE06, by the DFT code, at the same positions and without spin–orbit coupling, the layer's gap is 3.03 eV, direct or nearly so. The crystal's gap in HSE06 is 1.91 eV.", "In the DFT code's r²SCAN+rVV10, the layer's gap is 2.16 eV with spin–orbit coupling and 2.21 eV without.", "The shortest contact between the crystal's layers is Pt–S, which may be partly a chemical bond, unlike those in the van der Waals crystals of our tests.", "The remaining notes are on the crystal's structure and ground state.", "The crystal lies 76 meV per atom above another structure of this formula, a measured one (COD 1541044) in space group P-3m1."]}, "run_times": {"this_property": ["r²SCAN+rVV10 single point, 10 runs: from 8 s (6 atoms, 18 k-points) to 16 s (12 atoms, 80 k-points) on 4 vCPUs (AMD EPYC), summing to 2.0 min.", "r²SCAN+rVV10 relaxation in a fixed cell, 4 runs (6 atoms, 20 k-points, cell with vacuum): from 10 s to 13 s (both of those: 5 steps) on 4 vCPUs (AMD EPYC), summing to 46 s.", "r²SCAN+rVV10 single point with band energies, 6 runs (6 atoms): from 4 s (18 k-points, bands at 72 k-points) to 10 s (20 k-points, bands at 56 k-points, cell with vacuum) on 16 vCPUs (AMD EPYC), summing to 47 s.", "HSE06 single point with band energies, 2 runs: 16 s (6 atoms, 18 k-points, bands at 7 k-points) and 26 s (12 atoms, 64 k-points, bands at 2 k-points) on 16 vCPUs (AMD EPYC).", "r²SCAN+rVV10+SOC single point with band energies (6 atoms, 18 k-points, bands at 15 k-points): 11 s on 16 vCPUs (AMD EPYC).", "Together these used 38 vCPU-minutes."]}}